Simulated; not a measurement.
{"formula": "Gd2MoO6", "space_group": "C2/c", "property": "electronic permittivity and Born charges", "method": {"name": "HSE06 perturbation theory, with the ions held, on the structure from r²SCAN", "program": "dft", "known_error": "In our tests of HSE06 on 15 magnetic insulators, beside four in which it gave no value or didn't finish, the electronic permittivity was typically 6% from the measured one, and no crystal's mean error was much over 10%, except in two compounds of Eu, whose values were 20 and 51% too high."}, "notes": ["The remaining notes are on the crystal's structure and ground state.", "The gap in r²SCAN is typically 20 to 30% too narrow, by our tests.", "r²SCAN can choose the wrong magnetic order, or give one to a crystal that really has none."], "caution": "The crystal's structure or ground state is in some doubt; see the notes after the results.", "structure": {"cell": {"a": 16.543, "b": 11.182, "c": 5.421, "beta": 108.27}, "sites": [["Gd", "4e", 0, 0.1097, 0.25], ["Gd", "4e", 0, 0.6349, 0.25], ["Gd", "8f", 0.1689, 0.1166, 0.881], ["Mo", "8f", 0.1544, 0.3588, 0.4395], ["O", "8f", 0.073, 0.2367, 0.5862], ["O", "8f", 0.0808, 0.4668, 0.4848], ["O", "8f", 0.092, 0.0175, 0.0795], ["O", "8f", 0.1063, 0.2794, 0.1385], ["O", "8f", 0.2276, 0.2971, 0.7359], ["O", "8f", 0.2337, 0.4469, 0.3618]], "relaxed_in": "r²SCAN", "starting_structure": "a calculated one from the Materials Project"}, "values": {"electronic_permittivity": null, "refractive_index": null, "principal_refractive_indices": null, "birefringence": null, "reflectance_below_the_gap": null, "electronic_polarisability_Å3_per_formula_unit": null, "electronic_permittivity_tensor": null, "born_charges_e": null}, "ground_state": {"method": "r²SCAN", "program": "dft", "energy_above_hull_meV_per_atom": 0, "magnetic_order": "antiferromagnetic", "kind_of_order_is_decided_in_this_method": false}, "notes_on_the_results": {"notes": ["No permittivity is given. In HSE06 the crystal doesn't keep its magnetic order.", "The remaining notes are on the crystal's structure and ground state.", "The magnetic order is undecided, since the lowest states are too close to rank with confidence."]}, "run_times": {"this_property": ["HSE06 single point (36 atoms, 12 k-points, spin-polarised): 8.9 min on 16 vCPUs (AMD EPYC)."]}}